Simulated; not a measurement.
{"formula": "TaPd3Zn2", "space_group": "P4/mmm", "property": "plasma frequency and Fermi velocity", "method": {"name": "r²SCAN", "program": "The DFT code and BoltzTraP2 26.3.1", "known_error": "In our tests on 28 metals, its plasma frequencies missed the measured ones by 13% in the median and were mostly too high, most of all in the magnets Fe and FeSn, at 1.7 and 2.6 times the measured."}, "notes": ["BoltzTraP2 interpolated the bands from 1445 irreducible k-points. The sums over the Fermi surface are at 300 K, without spin–orbit coupling. The plasma frequency is Drude's, unscreened. All electrons are taken to have one mean free path λ, which isn't calculated. Correlations that make electrons heavier are left out."], "values": {"plasma_frequency_eV": 5.3, "rms_fermi_velocity_1e5_m_per_s": 6.46, "resistivity_times_mean_free_path_1e-16_ohm_m2": 12.0, "lowest_plasma_frequency_eV": 5.24, "highest_plasma_frequency_eV": 5.33, "resistivity_times_mean_free_path_along_best_axis_1e-16_ohm_m2": 11.5, "resistivity_times_mean_free_path_along_worst_axis_1e-16_ohm_m2": 13.3}, "structure": {"cell": {"a": 2.862, "c": 10.709}, "sites": [["Ta", "1a", 0, 0, 0], ["Pd", "1d", 0.5, 0.5, 0.5], ["Pd", "2h", 0.5, 0.5, 0.1837], ["Zn", "2g", 0, 0, 0.3428]], "relaxed_in": "r²SCAN", "starting_structure": "a calculated one from the Alexandria database"}, "ground_state": {"method": "r²SCAN", "program": "dft", "energy_above_hull_meV_per_atom": 27, "magnetic_order": "none"}, "notes_on_the_results": {"notes": ["The plasma frequency is 5.33 eV in the ab plane and 5.24 along c, with a root mean square of 5.30. On their own k-mesh, these sums have 0.38 states per eV and atom at the Fermi level.", "The resistivity times λ is 11.5 × 10⁻¹⁶ Ω m² in the ab plane and 13.3 along c, with a harmonic mean of 12.0."]}, "run_times": {"this_property": ["r²SCAN single point with band energies, 5 runs (6 atoms, 484 k-points): from 10 s (bands at 90 k-points) to 24 s (bands at 320 k-points) on 4 vCPUs (AMD EPYC), summing to 94 s.", "r²SCAN single point with band energies, 2 runs (6 atoms, 484 k-points): 7 s (bands at 540 k-points) and 13 s (bands at 1,445 k-points) on 16 vCPUs (AMD EPYC).", "BoltzTraP2, band interpolation and Boltzmann transport, 4 runs (6 atoms, 6 bands): from 16 s (90 irreducible k-points) to 37 s (1,445 irreducible k-points) on 4 vCPUs (AMD EPYC), summing to 85 s.", "Together these used 17 vCPU-minutes."]}}